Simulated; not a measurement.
{"formula": "Cs2CaP4O12", "space_group": "I-4", "property": "spin–orbit splittings at the band edges", "method": {"name": "r²SCAN with spin–orbit coupling", "program": "dft", "known_error": "In our tests on 11 semiconductors with no atom heavier than tellurium, r²SCAN's split-off energies were typically 5% under the measured ones (in Carrier and Wei, arXiv:cond-mat/0403409), while its gaps are usually too narrow, and its spin splittings have had only one test against measurement (Sakano et al., arXiv:1205.3005)."}, "notes": ["The bands, and so the gap, were made self-consistent with spin–orbit coupling, with no atom moved.", "Coordinates of k are in the reciprocal axes of the conventional cell.", "The remaining notes are on the crystal's structure and ground state.", "The gap in r²SCAN is typically 20 to 30% too narrow, by our tests."], "values": {"r²SCAN_gap_without_the_coupling_eV": 6.44, "r²SCAN_gap_with_the_coupling_eV": 6.43, "valence_top_at": "near k = (0.08, 0.5, 0.42)", "conduction_bottom_at": "Γ", "valence_spin_splitting_meV": 5, "valence_spin_splitting_coefficient_α_eV_Å": "under 0.05", "conduction_spin_splitting_meV": 0, "conduction_spin_splitting_coefficient_α_eV_Å": "under 0.05"}, "structure": {"cell": {"a": 7.747, "c": 10.318}, "sites": [["Cs", "4e", 0, 0, 0.1731], ["Ca", "2c", 0, 0.5, 0.25], ["P", "8g", 0.1643, 0.2024, 0.5247], ["O", "8g", 0.0362, 0.8145, 0.569], ["O", "8g", 0.1413, 0.6837, 0.057], ["O", "8g", 0.1759, 0.7319, 0.3552]], "relaxed_in": "r²SCAN", "starting_structure": "a guess, made by putting other elements into a known structure and scaling its cell"}, "ground_state": {"method": "r²SCAN", "program": "dft", "energy_above_hull_meV_per_atom": 34, "magnetic_order": "none"}, "notes_on_the_results": {"notes": ["Without the coupling, neither edge is a threefold level that lies clear of the other bands, so no split-off energy is given.", "Spins at the valence edge: the band's two branches lie 5.3 meV apart. The edge lies 0.084 Å⁻¹ from the zone-boundary point k = (0.5, 0, 0.5), where time reversal makes them meet, and 1.6 meV higher than the band there. Near that point they have no splitting that is linear in k, or one with a coefficient under 0.05 eV Å. The fit gives about 0.039, which is too small to be resolved here.", "Spins at the conduction edge: the band's two branches lie within 1 meV of each other. Near Γ they have no splitting that is linear in k, or one with a coefficient under 0.05 eV Å."]}, "run_times": {"this_property": ["r²SCAN+SOC single point with band energies (19 atoms, 3×3×3 k-mesh, with a search for the band edges over many further k-points): 64 s on 16 vCPUs (Intel Xeon)."]}}